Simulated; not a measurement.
{"formula": "CsSnI3", "space_group": "Pnma", "property": "the band gap in LAK, TASK, mTASK or HLE17, semilocal stand-ins for a hybrid", "method": {"name": "a meta-GGA made for gaps, starting from the crystal as relaxed in r²SCAN+rVV10", "program": "VASP 6.6.1", "settings": {"functional": "LAK"}, "run_in": "LAK", "in_general": "Each meta-GGA is self-consistent on the ground state's structure and magnetic order, without spin–orbit coupling. Against measured gaps, our mean signed errors for s–p semiconductors and for insulators over 4.5 eV were: TASK +0.1 and −0.5 eV, mTASK +0.4 and +0.5, LAK −0.2 and −2.4, HLE17 −0.3 and −1.7, and r²SCAN −0.6 and −2.5. All were low for oxides with empty d shells, and TASK averaged −0.7 in oxides and fluorides. VASP gives the levels, and our own scripts find the band edges. Any check in GPAW calls Libxc through a wrapper of our own for LAK and HLE17, and makes some of its PAW files afresh.", "caveats": ["Two forms have this group. This is the yellow one, and the black perovskite is calculated apart."]}, "structure": {"cell": {"a": 10.393, "b": 4.711, "c": 17.707}, "sites": [["Cs", "4c", 0.0856, 0.25, 0.1694], ["Sn", "4c", 0.3442, 0.25, 0.9383], ["I", "4c", 0.204, 0.25, 0.791], ["I", "4c", 0.3349, 0.25, 0.4993], ["I", "4c", 0.4678, 0.25, 0.1183]], "relaxed_in": "r²SCAN+rVV10", "starting_structure": "a measured one from the Crystallography Open Database"}, "values": {"band_gap_in_LAK_in_eV": 2.43, "excess_of_the_least_direct_gap_over_the_band_gap_in_LAK_in_eV": 0.08}, "notes_on_the_results": {"notes": ["Band gap in LAK, by VASP, on the structure that r²SCAN+rVV10 gave: 2.43 eV, indirect, from a point near k = (0, 0.17, 0) to a point near k = (0.44, 0, 0). The least direct gap is 2.51 eV, at a point near k = (0.34, 0, 0). Here k is in the reciprocal axes of the conventional cell.", "Band gap in r²SCAN+rVV10 itself, by our DFT code in the ground state: 2.30 eV, indirect, from a point near k = (0, 0.17, 0) to a point near k = (0.46, 0, 0)."]}, "run_times": {"this_calculation": ["VASP, LAK ground state and band-edge search (20 atoms, 12 k-points): 12 min on 16 vCPUs (AMD EPYC)."]}}